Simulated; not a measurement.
{"formula": "InGa3N4", "space_group": "P3m1", "property": "point defect", "of": {"defect": "C on N's site", "site": ["N", "1b", "1/3", "2/3", 0.4422]}, "method": {"name": "HSE06 supercell at one k-point, with the atoms held where r²SCAN left them after a search in PBEsol, and corrected for its size", "program": "VASP 6.6.1, with our DFT code for the band gap and the permittivities, and pydefect 0.10.1 for the correction", "known_error": "Only two deep acceptors' levels were checked, which were 0.06 and 0.13 eV deeper than measured; it binds localised holes less deeply than our study in r²SCAN, by up to 2 eV in the widest gaps."}, "notes": ["Only the nearest neighbours are listed, so longer bonds may be left out."], "structure": {"cell": {"a": 3.267, "c": 10.718}, "sites": [["In", "1a", 0, 0, 0], ["Ga", "1a", 0, 0, 0.4997], ["Ga", "1b", "1/3", "2/3", 0.2605], ["Ga", "1b", "1/3", "2/3", 0.7387], ["N", "1a", 0, 0, 0.2031], ["N", "1a", 0, 0, 0.6814], ["N", "1b", "1/3", "2/3", 0.4422], ["N", "1b", "1/3", "2/3", 0.9181]], "relaxed_in": "r²SCAN", "starting_structure": "a calculated one from the Alexandria database"}, "values": {"host_band_gap_eV": 1.86, "stable_charges": [0, -1], "further_charges_may_be_stable": true, "transition_levels": [{"charges": "0/-1", "above_valence_band_eV": 0.47, "below_conduction_band_eV": 1.38}]}, "ground_state": {"method": "r²SCAN", "program": "our DFT code", "energy_above_hull_meV_per_atom": 64, "magnetic_order": "none"}, "notes_on_the_results": {"notes": ["Charges from +1 to −1 were calculated, in a supercell of 72 atoms whose images lie 9.8 Å apart. There, at one mean-value k-point, away from Γ, VASP relaxed twelve defect structures with PBEsol, and then, with r²SCAN, the best at each charge that the defect held. A relaxation stops, often at its first step in the second functional, once it is predicted to gain under 4 meV more in the first or 8 meV in the second, and that gain is counted. One that runs out of steps may have up to 50 meV left. The size correction (after Kumagai and Oba) uses a static permittivity of 10.8 to 11.2 by axis. Of three sites it is on the one that is lowest at a charge of −1, by 0.20 and 0.54 eV in PBEsol. Its other charges were started only there, and on another site its levels may differ. Of the four sites that N has, only three were calculated.", "VASP then ran HSE06 on two of the defect's structures and on the perfect cell, with the atoms held. Those are the states that were stable in r²SCAN or might become so, and the hybrid hasn't tested any other charge. The valence-band top is the perfect cell's highest level, moved by r²SCAN's step from its k-point to the true top, and the gap of 1.9 eV is HSE06's by our DFT code.", "As the Fermi level rises through the gap, the defect's charge goes from 0 to −1. (0/−1) lies 0.47 eV above the valence-band top and 1.38 eV below the conduction-band bottom. No positive state was found to be stable in the gap (but no starting structure put a second hole into the first one's distortion).", "Counting from the valence-band top, the study from r²SCAN's energies, in the same gap, has (0/−1) at 0.45 eV. That study's energy at a charge of 0 isn't plain r²SCAN's, whose self-interaction tends to spread a carrier. The trapped hole's energy is taken from its orbital, as calculated in the same structure without that carrier.", "At a charge of −1, it has 4 Ga at 1.95 Å, where N had 4 Ga at 1.95 to 1.98 Å. At a charge of 0, with one unpaired electron and 36% of the atoms' spin on one C, it has 4 Ga at 1.96 to 2.08 Å, where N had 4 Ga at 1.95 to 1.98 Å.", "With self-interaction taken out, the study in r²SCAN traps a hole 0.45 eV from the valence-band top, at a charge of 0. Methods can differ by half an eV or more on such a carrier, even on one structure.", "The remaining notes are on the crystal's structure and ground state.", "At its size, the gap in r²SCAN is typically 20 to 40% too narrow, by our tests, and can be under half the real one."]}, "run_times": {"this_property": ["Our DFT code, r²SCAN single point (8 atoms, 144 k-points): 4 s on 4 vCPUs (AMD EPYC).", "Our DFT code, HSE06 single point (8 atoms, 192 k-points): 21 s on 16 vCPUs (AMD EPYC).", "Our DFT code, r²SCAN single point with band energies (8 atoms, 225 k-points, bands at 4 k-points): 5 s on 4 vCPUs (AMD EPYC).", "Our DFT code, r²SCAN DFPT Γ-point phonons, permittivity and Born charges with their ground state (8 atoms, 225 k-points, 972-point k-mesh for the density and further k-points of its own for the field's response): 68 s on 16 vCPUs (AMD EPYC).", "pydefect, finite-size charge corrections, 17 runs: 2 to 5 s each on 4 vCPUs (AMD EPYC), summing to 47 s.", "Its runs, timed or not, include those on the perfect crystal, and the semilocal search for the defect's structures."]}}